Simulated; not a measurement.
{"formula": "NbPtZn", "space_group": "P6_3/mmc", "property": "orbital make-up of the electronic states", "method": {"name": "r²SCAN, with Löwdin's projections of the states", "program": "our DFT code", "known_error": "In our tests on 61 crystals, our DFT code and VASP agreed within 0.05 eV on a centre and 1 point on a share nine times in ten, but another choice of orbitals often changes a share by 10 to 60% of itself, and typically moves a centre by 0.1 eV, or by 0.3 for an early metal's d and 0.7 for a metal's p."}, "notes": ["Our DFT code projects the states on free atoms' orbitals, made orthogonal by Löwdin's method, and our own script averages over energy, so counts and shares are approximate.", "A shell's centre is the mean energy of the middle 80% of its filled states, over all its element's atoms, and its marks are the means around their 10% and 90% points. Its count includes its share of the bonds, so a formally empty shell has one too.", "In our tests against measurement (in arXiv:1505.05245 and arXiv:2007.11150), r²SCAN put the d states of Zn and Cd 1.6 to 3.2 eV too high.", "Energies are from the Fermi level, and states are counted down to −12 eV, or −17 for Nb 4d and Zn 3d. A shell may have gaps between its marks, so its centre is a mean and needn't be a level. Weight in a distant band can pull a mark far out, and the centre too.", "Densities of states are of both spins, and are converged to about 5%, except beside narrow peaks and in dips. Those at the Fermi level are averaged over about 0.1 eV, so beside a steep edge they take in its tail.", "The rest of the states lies in shells that aren't named, such as most elements' outer s, or in no orbital, as between the atoms. Most metals' empty p shells aren't projected on, so their neighbours' counts and shares take in part of that weight.", "These states are calculated without spin–orbit coupling, which would split Pt 5d."], "caution": "The crystal's structure or ground state is in some doubt; see the notes after the results.", "values": {"filled_shells": {"Nb 4d": {"electrons_per_atom": 4.5, "centre_eV": -2.74, "lower_mark_eV": -6.2, "upper_mark_eV": -0.6}, "Pt 5d": {"electrons_per_atom": 9.1, "centre_eV": -4.06, "lower_mark_eV": -6.2, "upper_mark_eV": -2.3}, "Zn 3d": {"electrons_per_atom": 9.9, "centre_eV": -7.76, "lower_mark_eV": -8.0, "upper_mark_eV": -6.8}}, "states_at_the_fermi_level_per_eV_per_atom": 0.38, "mean_states_per_eV_per_atom_in_ranges_from_the_fermi_level": {"−1.5 to 0 eV": 0.54, "−0.3 to 0 eV": 0.32, "0 to 0.3 eV": 0.34, "0 to 1.5 eV": 0.74}, "shares_at_the_fermi_level_percent": {"Nb 4d": 74, "Pt 5d": 15, "Zn 3d": 1, "the rest": 10}, "states_at_the_fermi_level_per_eV_per_atom_of_its_element": {"Nb 4d": 0.84, "Pt 5d": 0.16, "Zn 3d": 0.013}}, "structure": {"cell": {"a": 4.471, "c": 5.293}, "sites": [["Nb", "2a", 0, 0, 0], ["Pt", "2c", "1/3", "2/3", 0.25], ["Zn", "2d", "1/3", "2/3", 0.75]], "relaxed_in": "r²SCAN", "starting_structure": "a guess, made by putting other elements into another crystal's structure, and relaxing or resizing it with learned potentials"}, "ground_state": {"method": "r²SCAN", "program": "our DFT code", "energy_above_hull_meV_per_atom": 0, "magnetic_order": "none"}, "notes_on_the_results": {"notes": ["Within 1.5 eV of the Fermi level the density of states, per eV and atom and averaged over about 0.1 eV, is highest (1.17) at +1.35 eV. Within 1.5 eV of the Fermi level it is lowest (0.29) at −0.25 eV.", "The remaining notes are on the crystal's structure and ground state.", "Learned potentials relaxed some other structures of this formula and put them higher, and DFT didn't calculate them, so one may still be lower."]}, "run_times": {"this_property": ["Our DFT code, r²SCAN single point with density of states (6 atoms, 567 k-points, 3,757-point k-mesh for the density of states): 24 s on 4 vCPUs (AMD EPYC)."]}}